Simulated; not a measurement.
{"formula": "Bi2FeF8", "space_group": "C2/m", "property": "effective masses", "method": {"name": "r²SCAN+U without spin–orbit coupling or phonons, as the bare bands' conductivity masses, averaged over each edge's carriers at 300 K", "program": "The DFT code and BoltzTraP2 26.3.1"}, "notes": ["A carrier's mass is the harmonic mean over directions.", "The distance to the next band is the least at one k-point, among the states within 0.1 eV of the edge.", "Spin–orbit coupling on its heavy atoms can change the masses markedly.", "The moments are held in their order, which a real crystal may have lost at 300 K. Another order, even of nearly the same energy, can halve or double a heavy mass.", "Values are capped at 50 mₑ. A heavier mass is only rough, and the interpolation's noise can make it far too light.", "These masses can depend strongly on the U, and with the same U two codes differed by a quarter in one of our tests. Real carriers in such a crystal may hop as small polarons, which are left out.", "The remaining notes are on the crystal's structure and ground state.", "In our tests on five chlorides and bromides, the gap in r²SCAN with a U was up to 1.5 eV too narrow. We have tested no fluoride, whose gap may be several eV too narrow.", "With spin–orbit coupling a gap in r²SCAN+U is usually too narrow, so it needn't be nearer the real one than the gap without.", "r²SCAN+U can choose the wrong magnetic order, or give one to a crystal that really has none."], "caution": "Some of these results are doubtful; see the notes after them.", "structure": {"cell": {"a": 9.916, "b": 7.324, "c": 4.689, "beta": 109.29}, "sites": [["Bi", "4i", 0.3233, 0, 0.6447], ["Fe", "2a", 0, 0, 0], ["F", "4i", 0.1291, 0, 0.7529], ["F", "4i", 0.411, 0, 0.1625], ["F", "8j", 0.1485, 0.1898, 0.2637]], "relaxed_in": "r²SCAN+U (U = 2.5 eV on Fe)", "starting_structure": "a guess, made by putting other elements into another crystal's structure, and relaxing or resizing it with learned potentials"}, "values": {"electron_mass_mₑ": 1.3, "electron_masses_by_direction_mₑ": {"at 23° from [10−1]": 0.82, "along b": 1.8, "at 18° from [101]": 2.0}, "electron_density_of_states_mass_mₑ": 1.8, "effective_density_of_conduction_states_at_300_K_per_cm3": 6.3e+19, "distance_to_the_next_conduction_band_of_its_spin_eV": 0.29, "hole_mass_mₑ": 35, "hole_masses_by_direction_mₑ": {"along b": 13, "at 25° from the normal to the ab plane": "over 50", "at 4° from [10−1]": "over 50"}, "hole_density_of_states_mass_mₑ": 20, "effective_density_of_valence_states_at_300_K_per_cm3": 2.2e+21, "distance_to_the_next_valence_band_of_its_spin_eV": 1.64}, "ground_state": {"method": "r²SCAN+U", "program": "dft", "energy_above_hull_meV_per_atom": 24, "magnetic_order": "antiferromagnetic"}, "notes_on_the_results": {"notes": ["Holes: 13.2 mₑ along b, 120 at 25° from the normal to the ab plane and 580 at 4° from [10−1], with a harmonic mean of 34.9. Their density-of-states mass, with all bands and valleys, is 19.6 mₑ. At the edge's own wavevector, the next band of its spin lies 2.05 eV lower. Among the states within 0.1 eV of the edge, that vertical distance falls to about 1.64 eV.", "The magnetic cell is twice as large as the crystal's primitive cell. That folds the bands, so the next band can be the same one, brought from another wavevector."], "on_the_method": {"known_error": "We have no test on magnets or on bands as narrow as its holes', whose masses depend strongly on the functional and the U, and whose real carriers often hop as small polarons."}}, "run_times": {"this_property": ["r²SCAN+U single point with band energies, 6 runs (22 atoms, 128 k-points, spin-polarised): from 20 s (bands at 2 k-points) to 78 s (bands at 320 k-points) on 16 vCPUs (AMD EPYC), summing to 4.9 min.", "BoltzTraP2, band interpolation and Boltzmann transport (22 atoms, 6 bands, 560 irreducible k-points): 5 s on 4 vCPUs (AMD EPYC).", "Together these used 78 vCPU-minutes."]}}